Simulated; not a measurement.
{"formula": "LaY7O12", "space_group": "C2/c", "property": "point defect", "of": {"defect": "Mg on La's site"}, "method": {"name": "DD-RSH-CAM supercell at one k-point, with the atoms held where r²SCAN left them after a search in PBEsol, and corrected for its size", "program": "VASP 6.6.1, with our DFT code for the band gap and the permittivities, and pydefect 0.10.1 for the correction", "known_error": "Four deep acceptors' levels were 0.4 to 1.2 eV deeper than measured."}, "notes": ["Charges from +1 to −1 were calculated, in a supercell of 80 atoms whose images lie 10.7 Å apart. There, at one mean-value k-point, away from Γ, VASP relaxed seven defect structures with PBEsol, and then, with r²SCAN, the best at each charge that the defect held. A relaxation stops, often at its first step in the second functional, once it is predicted to gain under 4 meV more in the first or 8 meV in the second, and that gain is counted. One that runs out of steps may have up to 50 meV left. The size correction (after Kumagai and Oba) uses a static permittivity of 13.7 to 13.8 by axis.", "The remaining notes are on the crystal's structure and ground state.", "The gap in r²SCAN is typically 20 to 30% too narrow, by our tests."], "caution": "Some of these results are doubtful; see the notes after them.", "values": {"host_band_gap_eV": 6.92, "stable_charges": [1, 0, -1], "transition_levels": [{"charges": "+1/0", "above_valence_band_eV": 1.94, "below_conduction_band_eV": 4.99}, {"charges": "0/-1", "above_valence_band_eV": 2.04, "below_conduction_band_eV": 4.88}]}, "structure": {"cell": {"a": 15.083, "b": 10.706, "c": 10.697, "beta": 134.75}, "sites": [["La", "4a", 0, 0, 0], ["Y", "4b", 0, 0.5, 0], ["Y", "4e", 0, 0.2235, 0.25], ["Y", "4e", 0, 0.7151, 0.25], ["Y", "8f", 0.2194, 0.2513, 0.721], ["Y", "8f", 0.2463, 0.4982, 0.5269], ["O", "8f", 0.0967, 0.3718, 0.4577], ["O", "8f", 0.1067, 0.1333, 0.7555], ["O", "8f", 0.1278, 0.3584, 0.0296], ["O", "8f", 0.1333, 0.1453, 0.2381], ["O", "8f", 0.1407, 0.404, 0.7699], ["O", "8f", 0.1463, 0.107, 0.5146]], "relaxed_in": "r²SCAN", "starting_structure": "an ordered model of a disordered alloy, made by putting other elements into a structure from the Materials Project or the Crystallography Open Database and relaxing it with the learned potential PET-OMat"}, "ground_state": {"method": "r²SCAN", "program": "our DFT code", "energy_above_hull_meV_per_atom": 13, "magnetic_order": "none"}, "notes_on_the_results": {"notes": ["VASP then ran DD-RSH-CAM on three of the defect's structures and on the perfect cell, with the atoms held. Those are the states that were stable in r²SCAN or might become so, and the hybrid hasn't tested any other charge. The valence-band top is the perfect cell's highest level, moved by r²SCAN's step from its k-point to the true top, and the gap of 6.9 eV is DD-RSH-CAM's by our DFT code. DD-RSH-CAM's share of exact exchange falls from 100% at short range to 26% at long range, which is the inverse of the crystal's electronic permittivity, and is half way between at 0.3 Å.", "As the Fermi level rises through the gap, the defect's charge goes from +1 to 0, then −1. (+1/0) lies 1.94 eV above the valence-band top and 4.99 eV below the conduction-band bottom. (0/−1) lies 2.04 eV above the valence-band top and 4.88 eV below the conduction-band bottom.", "Counting from the valence-band top, the study from r²SCAN's energies, in HSE06's gap of 5.6 eV, has (+1/0) unsettled at 0.50 eV; (0/−1) at 1.09 eV. That puts (0/−1) 4.48 eV below HSE06's conduction-band bottom. That study's energy at a charge of 0 isn't plain r²SCAN's, whose self-interaction tends to spread a carrier. The trapped hole's energy is taken from its orbital, as calculated in the same structure without that carrier.", "At a charge of −1, it has 6 O at 2.22 to 2.31 Å, where La had 6 O at 2.39 to 2.43 Å. At a charge of 0, with one unpaired electron and 79% of the atoms' spin on one O, it has 5 O at 2.08 to 2.21 Å, where La had 6 O at 2.39 to 2.43 Å (of which 1 O is now 2.71 Å away), and lies 0.3 Å off the site. At a charge of +1, it has 6 O at 2.02 to 2.40 Å, where La had 6 O at 2.39 to 2.43 Å, and lies 0.3 Å off the site, and 2 O atoms have moved 0.8 Å towards the defect's site.", "At a charge of +1, DD-RSH-CAM leaves a force of 1.4 eV/Å, net of any in the perfect cell, on an atom, so that state might gain up to some tenths of an eV by relaxing. With self-interaction taken out, the study in r²SCAN traps a hole 1.09 eV from the valence-band top, at a charge of 0. Methods can differ by half an eV or more on such a carrier, even on one structure.", "Much of the conduction-band bottom lies on La, whose 4f levels r²SCAN misplaces, so the defect's levels are less sure than usual.", "Places off the site weren't searched at a charge of −1, and so small an ion may lie lower at one. This Mg has no valence electron left to give once the defect's charge is −1, so at +1 the further holes are on the host's atoms, some of which may have formed a new bond. Only the nearest neighbours are listed, so longer bonds may be left out.", "The charge 0 is stable by only 0.05 eV, which is within this method's error, so it may not be stable at all. In the study in r²SCAN, the last hole at a charge of +1 is bound hardly more deeply, if at all, than one that traps itself in the perfect crystal, which gains 0.56 eV with its self-interaction avoided. So it may belong or pass to the host, and that charge may not be stable. In our tests on nine oxides of Zn, Cd or main-group metals, DD-RSH-CAM's gap was always wider than the measured one, by 0.7 eV on average. So this gap may be too wide, and levels may lie nearer one edge or both than is given."]}, "run_times": {"this_property": ["Our DFT code, r²SCAN DFPT permittivity and Born charges with their ground state (40 atoms, 24 k-points, further k-points of its own for the field's response): 39 s on 16 vCPUs (AMD EPYC).", "Our DFT code, RPA@r²SCAN dielectric matrix at one q-point with its ground state (40 atoms, 1 k-point, 2,559 empty bands, 100 eV screening cutoff): 77 s on 16 vCPUs (AMD EPYC).", "Our DFT code, DD-RSH-CAM single point (40 atoms, 2×2×2 k-mesh): 3.0 min on 16 vCPUs (AMD EPYC).", "Our DFT code, DD-RSH-CAM's screened stand-in single point with band energies (40 atoms, 2×2×2 k-mesh, bands at 3 k-points): 4.9 min on 16 vCPUs (AMD EPYC).", "Our DFT code, r²SCAN single point (40 atoms, 24 k-points): 9 s on 16 vCPUs (AMD EPYC).", "Our DFT code, HSE06 single point with band energies (40 atoms, 2×2×2 k-mesh, bands at 3 k-points): 4.6 min on 16 vCPUs (AMD EPYC).", "Our DFT code, r²SCAN single point with band energies (40 atoms, 32 k-points, bands at 4 k-points): 17 s on 16 vCPUs (AMD EPYC).", "Our DFT code, r²SCAN DFPT Γ-point phonons, permittivity and Born charges with their ground state (40 atoms, 24 k-points, further k-points of its own for the field's response): 3.0 min on 16 vCPUs (AMD EPYC).", "pydefect, finite-size charge corrections, 15 runs: 2 to 4 s each on 4 vCPUs (AMD EPYC), summing to 45 s.", "Its runs, timed or not, include those on the perfect crystal, and the semilocal search for the defect's structures."]}}